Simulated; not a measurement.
{"property": "capture of carriers at a defect's level", "host": "zinc-blende CdTe", "formula": "CdTe", "space_group": "F-43m", "defect": "Ge on a site of Cd", "symbol": "Ge_Cd", "level": "(+2/+1)", "series": ["Capture at the levels of Ge_Cd in zinc-blende CdTe", "Capture at the (+2/+1) level of Ge_Cd in zinc-blende CdTe, alone and with a neighbouring defect", "Capture at the (+2/+1) level of defects on a site of Cd in zinc-blende CdTe", "Capture at the (+2/+1) level of Ge on a cation's site, in several hosts"], "method": "Every value is calculated by DFT, and not measured, in our plane-wave PAW DFT code. Each is under its method's name: the screened hybrid HSE06; DD-r²SCAN, which is r²SCAN with a share of 1/ε∞ = 0.133 of unscreened exact exchange; the middle-range hybrid HISS; or plain r²SCAN, whose gap is too narrow. The cell has 216 sites, on r²SCAN's lattice, with one mean-value k-point and smooth cutoffs centred on 330 eV (HSE06 and HISS) and 540 eV (DD-r²SCAN and r²SCAN). The defect's runs and the band edges take large frozen cores for Cd and Te. Each charge's start came from a search of many sites, shapes and spins in r²SCAN and HSE06. HSE06 relaxed those starts. To find two states that a downhill path joins, one charge's structure is then given the other charge and relaxed. Each method relaxed both states at those spins, and followed each along the line through the minima, with closed shells kept unpolarised. Lower electronic states were searched for at both minima's structures, and not at the other points. The points take a looser SCF tolerance than the default, which moved a test's energy by under 0.2 meV. Where the carrier leaves its orbital on the defect, the difference of the two curves is extended as a straight line. Levels have Kumagai and Oba's correction (Phys. Rev. B 89, 195205), and count from that method's own band edges. The ions beyond the cell are added, as a second vibration that a point charge displaces, to the relaxation energies, Huang–Rhys factors, light, barriers and cross-sections. Cross-sections follow Alkauskas, Yan and Van de Walle (Phys. Rev. B 90, 075202), on each method's anharmonic curves. All take HSE06's electron–phonon coupling with the bands within 26 meV of the edge, uncorrected for the cell's charge, and a point charge's Sommerfeld factor at HSE06's harmonic mean mass. That analysis is by our own code. There is no spin–orbit coupling, dispersion term, vibrational entropy or narrowing of the gap by vibrations.", "lab_check": {"result": "This kind missed most of the marks that were set before it was compared with measurements. Only its levels passed. The figures are HSE06's, mostly for Si, Ge and GaN, and no gate oxide or silicon nitride was checked.", "levels": "Passed in HSE06 and DD-r²SCAN, and missed in the other two. 55 of 57 were found, and missed by 0.13 eV on average (10% of the gap), and by up to 0.67. DD-r²SCAN's missed by 0.13, HISS's by 0.18 and r²SCAN's by 0.28. Differences within a host missed by 0.14 eV, which is 90% of their mean size, though those over 0.2 eV had the right sign in 93% of pairs. The only three in oxides (Ga₂O₃ and ZnO) were all about 0.4 eV too shallow (34 to 71% of their depth). HSE06's gaps of GaN and AlN are 8% too narrow, and the other hybrids' 5 to 16% too wide. Oxides' gaps may be further off.", "relaxation_energies": "Missed. 20 were too large by 0.17 eV on average (53% of the measured mean), as an offset and not a factor, and the other hybrids' were larger still. In GaN about 0.07 eV of that comes from how the measured ones are defined. Changes within a host were good to 28%, and those over 0.1 eV had the right sign in 96% of pairs. Ten phonon energies were 37% too low, largely as they leave out the ions beyond the cell.", "light": "Missed. All 16 energies were too low, by 0.45 eV on average (17%; DD-r²SCAN's missed by 12% and HISS's by 11%) and by up to 1.3 in ZnO, though changes over 0.2 eV within a host all had the right sign. Ten widths in GaN were within 11% on average, but their order was unreliable.", "cross_sections": "Missed badly. 30 of 44 got a value. The 16 that release under three times their relaxation energy were off by a median factor of 10, and by up to 10⁵. The other 14 were off by a median factor of about 6,000, and by up to 10¹⁰ or more, nearly all too low, as were all 7 at attractive centres.", "barriers": "Missed. The cross-sections' own had a value for only 11, which missed by 0.02 eV on average, or as much as their size. Of the 16 classical barriers on the curves, 8 were under 0.1 eV, and the rest were 0.12 to 2.3 eV. So a high barrier or a small cross-section here doesn't show that the real capture is slow."}, "known_error": "A random sample, of 69 levels of 25 defects, was repeated in HSE06 in a cell about twice as large, at one k-point. In gaps over 2 eV the levels moved by 0.3% of the gap on average, the relaxation energies by 1.5% of their mean and the barriers by 5% of theirs. In narrower gaps those were 1.3%, 7% and 27%, the last mostly in a few cases. Cross-sections typically moved under twofold, but at worst by over 10⁵ (in Ge). By the later, fuller set of those repeats, about one in nine distances between the minima, and one in seven Huang–Rhys factors, moved by 10% or more. Searching 26 crossings in all coordinates changed their barriers by about 20% of their mean, and lowered 5 by over 0.1 eV. In a small cell, VASP's HSE06 repeated 172 sums of the two relaxation energies to 0.3% of their mean in the wider gaps, and to 0.5% in the narrower. In one more it ended in another electronic state, and was 55% higher. A barrier that rests on an extended curve is rough. Searching 47 defects again, with three times the random moves, found a state that was over 0.1 eV lower at 5 of their 154 stable charges (3%), all in oxides.", "definitions": "Q is the mass-weighted distance along the straight line from the higher charge's minimum (x = 0) to the lower's (x = 1). A charge's relaxation energy is its energy at the other's structure above its own minimum. Its phonon energy is from the cell's curvature along Q about that minimum, and its Huang–Rhys factor counts the phonons in its relaxation. A barrier on the curves is the least classical energy at which the two states meet, with the carrier at its band's edge. Tunnelling or a crossing off the line can make a real activation energy far lower, and a repulsive centre's field adds to it. Marcus's is (released − λ)²/4λ, for the mean relaxation energy λ, where the two are within twofold. A capture is inverted if it releases more than the final charge's relaxation energy. Light's energies are vertical ones, between the level and that band's edge. They're given where they lie in the gap and both charges keep the carrier on the defect, and don't show that it glows. A width is at half height, for a Gaussian. It takes one vibration along the line for all those in the cell, and so is narrower than they would give wherever soft and stiff ones both take part. A cross-section is for direct capture by many phonons alone, into one final structure, and is the coefficient over √(3kT/m), with the density-of-states mass. It leaves out capture through excited or hydrogen-like states, other vibrations, Auger capture and light, so a real one can be far larger. The carrier is taken to be in its band, though many oxides trap holes by themselves. A host's atom between the sites, with an empty site beside it, has sometimes just swung aside by about 1 Å, with its bonds whole. A small v is a vacancy.", "band_gap_eV": {"HSE06": 1.51, "DD-r²SCAN": 1.8, "HISS": 1.85, "r²SCAN": 1.17}, "level_above_valence_band_eV": {"HSE06": 0.53, "DD-r²SCAN": 0.59, "HISS": 0.7, "r²SCAN": 0.23}, "distance_between_the_minima_u½Å": {"HSE06": 4.03, "DD-r²SCAN": 4.09, "HISS": 4.17, "r²SCAN": 3.91}, "longest_move_of_an_atom_Å": {"HSE06": 0.14, "DD-r²SCAN": 0.14, "HISS": 0.15, "r²SCAN": 0.13}, "part_of_each_relaxation_energy_from_ions_beyond_the_cell_eV": 0.04, "states": [{"charge": 2, "net_spin_μB": 0, "structure_in_HSE06": "One Ge lies on a 4-fold site of Cd, with 4 Te at 2.64 Å.", "relaxation_energy_eV": {"HSE06": 0.37, "DD-r²SCAN": 0.37, "HISS": 0.42, "r²SCAN": 0.31}, "phonon_energy_meV": {"HSE06": 14, "DD-r²SCAN": 14, "HISS": 14, "r²SCAN": 13}, "Huang_Rhys_factor": {"HSE06": 26.0, "DD-r²SCAN": 26.0, "HISS": 28.0, "r²SCAN": 23.0}}, {"charge": 1, "net_spin_μB": 1, "structure_in_HSE06": "One Ge lies on a 4-fold site of Cd, with 4 Te at 2.78 Å.", "relaxation_energy_eV": {"HSE06": 0.39, "DD-r²SCAN": 0.41, "HISS": 0.44, "r²SCAN": 0.34}, "phonon_energy_meV": {"HSE06": 13, "DD-r²SCAN": 13, "HISS": 14, "r²SCAN": 13}, "Huang_Rhys_factor": {"HSE06": 29.0, "DD-r²SCAN": 30.0, "HISS": 32.0, "r²SCAN": 26.0}}], "electron_capture": {"reaction": "Ge_Cd(+2) + e⁻ → Ge_Cd(+1)", "centre": "attractive", "energy_released_eV": {"HSE06": 0.99, "DD-r²SCAN": 1.21, "HISS": 1.15, "r²SCAN": 0.94}, "barrier_rests_on_an_extended_curve_in": "HSE06, DD-r²SCAN, HISS and r²SCAN", "barrier_on_the_curves_eV": {"HSE06": 0.26, "DD-r²SCAN": 0.46, "HISS": 0.34, "r²SCAN": 0.29}, "Marcus's_barrier_eV": {"HSE06": 0.24, "DD-r²SCAN": 0.43, "HISS": 0.3, "r²SCAN": 0.29}, "emitted_light_eV": {"HSE06": 0.59, "DD-r²SCAN": 0.8, "HISS": 0.71, "r²SCAN": 0.59}, "its_width_at_0_K_eV": {"HSE06": 0.18, "DD-r²SCAN": 0.18, "HISS": 0.19, "r²SCAN": 0.17}, "absorbed_light_that_frees_the_carrier_eV": {"HSE06": 1.35, "DD-r²SCAN": 1.58, "HISS": 1.57}, "doubts_on_the_cross_section": "An attractive centre often captures much faster through its hydrogen-like states.", "direct_multiphonon_cross_section_at_300_K_cm²": {"HSE06": 2.3e-16, "DD-r²SCAN": 4.9e-19, "HISS": 2e-17, "r²SCAN": 1.1e-16}, "its_range_among_the_hybrids_in_decades": 2.7, "in_HSE06": {"coupling_eV_per_u½Å": 0.031, "coupling_taken_at": "Ge_Cd(+1)", "Sommerfeld_factor_at_300_K": 9.5, "coefficient_at_300_K_cm³_per_s": 8.6e-09, "cross_section_cm²": {"150 K": 1.6e-18, "450 K": 2e-15}, "its_activation_energy_near_300_K_eV": 0.16}}, "hole_capture": {"reaction": "Ge_Cd(+1) + h⁺ → Ge_Cd(+2)", "centre": "repulsive", "energy_released_eV": {"HSE06": 0.53, "DD-r²SCAN": 0.59, "HISS": 0.7, "r²SCAN": 0.23}, "barrier_on_the_curves_eV": {"HSE06": 0.02, "DD-r²SCAN": 0.04, "HISS": 0.06, "r²SCAN": 0.0}, "Marcus's_barrier_eV": {"HSE06": 0.01, "DD-r²SCAN": 0.03, "HISS": 0.04, "r²SCAN": 0.01}, "emitted_light_eV": {"HSE06": 0.16, "DD-r²SCAN": 0.22, "HISS": 0.28}, "its_width_at_0_K_eV": {"DD-r²SCAN": 0.16, "HISS": 0.17}, "absorbed_light_that_frees_the_carrier_eV": {"HSE06": 0.92, "DD-r²SCAN": 1.0, "HISS": 1.14, "r²SCAN": 0.58}, "doubts_on_the_cross_section": "The coupling along the line is very weak, as it is where symmetry forbids it, so other vibrations, or a band just past the edge, may carry the capture. With the coupling at Ge_Cd(+1) instead, HSE06 gives 7e-21 cm².", "direct_multiphonon_cross_section_at_300_K_cm²": {"HSE06": 1e-19, "DD-r²SCAN": 6.2e-20, "HISS": 3.4e-20, "r²SCAN": 9.8e-20}, "its_range_among_the_hybrids_in_decades": 0.5, "in_HSE06": {"coupling_eV_per_u½Å": 0.0001, "coupling_taken_at": "Ge_Cd(+2)", "Sommerfeld_factor_at_300_K": 0.038, "coefficient_at_300_K_cm³_per_s": 1.3e-12, "cross_section_cm²": {"150 K": 2.8e-20, "450 K": 1.6e-19}, "its_activation_energy_near_300_K_eV": 0.04}}, "agreement_between_methods": {"the_level_lies": {"in the gap's lower half": "HSE06, DD-r²SCAN, HISS and r²SCAN"}, "the_lower_barrier_on_the_curves_is": {"the hole's": "HSE06, DD-r²SCAN, HISS and r²SCAN"}, "the_electron's_capture_is": {"inverted": "HSE06, DD-r²SCAN, HISS and r²SCAN"}, "the_hole's_capture_is": {"inverted": "HSE06, DD-r²SCAN and HISS", "not inverted": "r²SCAN"}, "range_of_λ_among_the_hybrids_as_percent_of_its_mean": 13}, "atoms_in_HSE06": {"orbital_that_takes_the_carrier": "By Löwdin's projections at x = 0.5 and one k-point, which can make like atoms differ, it has 22% on Ge1 (mostly s), 15% on Te2 (mostly p), 15% on Te3 (mostly p), 15% on Te1 (mostly p) and 15% on Te4 (mostly p), and 4% on the half of the atoms that is furthest from the defect.", "bonds_and_near_distances_that_change_most_Å_from_+2_to_+1": ["Te2–Ge1 2.642 → 2.779", "Te3–Ge1 2.642 → 2.779", "Te1–Ge1 2.642 → 2.777", "Te4–Ge1 2.642 → 2.776", "Cd2–Te2 2.986 → 2.900", "Cd1–Te3 2.986 → 2.900"], "columns": "atom | place at x = 0, in Å from the defect's middle | move to x = 1, in Å | moments at x = 0 and 1, in μB | Bader charges likewise", "nearest_atoms": ["Ge1 | 0.00 0.00 0.00 | 0.00 0.00 0.00 | 0.00 0.12 | 0.55 0.54", "Te1 | -1.52 -1.53 1.53 | -0.08 -0.08 0.08 | 0.00 0.17 | -0.47 -0.54", "Te2 | 1.53 1.52 1.53 | 0.08 0.08 0.08 | 0.00 0.17 | -0.47 -0.53", "Te3 | 1.53 -1.53 -1.52 | 0.08 -0.08 -0.08 | 0.00 0.17 | -0.47 -0.53", "Te4 | -1.53 1.52 -1.53 | -0.08 0.07 -0.08 | 0.00 0.16 | -0.47 -0.54", "Cd1 | 3.30 0.09 -3.30 | -0.01 -0.05 0.01 | 0.00 0.01 | 0.63 0.62", "Cd2 | 3.30 3.30 -0.09 | -0.01 -0.01 0.05 | 0.00 0.01 | 0.63 0.62"]}, "curves_in_HSE06": {"columns": "x | Q in u½Å | the cell's energy in eV above its own minimum, of Ge_Cd(+2) | of Ge_Cd(+1). Brackets mark a point that the curve leaves out, as one charge's electrons are changing their state there or before it, and a dash one that wasn't obtained.", "points": ["-2.27 | -9.18 | 2.638 | –", "-1.75 | -7.05 | 1.433 | –", "-1.21 | -4.87 | 0.631 | (1.680)", "-0.63 | -2.55 | 0.160 | 0.952", "0.00 | 0.00 | 0.000 | 0.350", "0.25 | 1.01 | 0.022 | 0.194", "0.50 | 2.02 | 0.086 | 0.085", "0.75 | 3.03 | 0.188 | 0.021", "1.00 | 4.03 | 0.324 | 0.000", "1.64 | 6.62 | 0.807 | 0.133", "2.37 | 9.56 | (1.520) | 0.588", "3.14 | 12.65 | (2.284) | 1.388", "3.96 | 15.99 | – | 2.427"]}, "host_crystal": {"primitive_cell_Å": ["3.2787 -3.2787 0.0000", "-3.2787 0.0000 -3.2787", "3.2787 3.2787 0.0000"], "supercell_matrix": [[-3, -6, -3], [-3, 0, 3], [-3, 0, -3]], "nearest_image_Å": 19.7, "means_over_directions_in_r²SCAN": {"optical_permittivity": 7.52, "static_permittivity": 10.7, "mean_longitudinal_optical_phonon_meV": 20}, "masses_of_one_band_and_valley_in_HSE06": {"electron": {"density_of_states": 0.097, "harmonic_mean": 0.097}, "hole": {"density_of_states": 0.79, "harmonic_mean": 0.22}}}, "run_times": ["HSE06 relaxation and search for lower electronic states in our DFT code, 3 runs (216 atoms): 42 to 44 s each on one H100.", "HSE06 in our DFT code: both charges' relaxations, the points of both curves, and the searches for lower electronic states (216 atoms): 345 s on one H100.", "HSE06 relaxation of the perfect supercell, and band edges in the primitive cell, in our DFT code (216 atoms): 21 s on one H100.", "HSE06 electron–phonon couplings with the band edges in our DFT code (216 atoms): 303 s on one H100.", "DD-r²SCAN in our DFT code: both charges' relaxations, the points of both curves, and the searches for lower electronic states (216 atoms): 967 s on one H100.", "DD-r²SCAN relaxation of the perfect supercell, and band edges in the primitive cell, in our DFT code (216 atoms): 25 s on one H100.", "HISS in our DFT code: both charges' relaxations, the points of both curves, and the searches for lower electronic states (216 atoms): 392 s on one H100.", "HISS relaxation of the perfect supercell, and band edges in the primitive cell, in our DFT code (216 atoms): 27 s on one H100.", "r²SCAN in our DFT code: both charges' relaxations, the points of both curves, and the searches for lower electronic states (216 atoms): 5,216 s on 32 vCPUs (AMD EPYC 9755).", "r²SCAN relaxation of the perfect supercell, and band edges in the primitive cell, in our DFT code (216 atoms): 107 s on 32 vCPUs (Intel Xeon)."]}